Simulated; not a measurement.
{"formula": "SrHClF2", "space_group": "P2_1/m", "property": "Bader charges", "method": {"name": "r²SCAN, with Bader's analysis of the density", "program": "our DFT code", "known_error": "In our tests on over 100 crystals, our DFT code's and VASP's mean charges of an element differed by 0.01 e in the median, and by about 0.3 e at most, in perchlorates, where our DFT code's match a calculation with all the electrons."}, "notes": ["A Bader charge is not an oxidation state: in a salt it's usually smaller, and in an alloy it also counts how the atoms share the space.", "Our own script averages the atoms' charges, and gives any maximum of the density on a bond between two like atoms of a non-metal or metalloid to those atoms.", "The remaining notes are on the crystal's structure and ground state.", "The gap of a halide in r²SCAN is typically 25 to 35% too narrow, by our tests."], "structure": {"cell": {"a": 5.181, "b": 4.126, "c": 7.17, "beta": 102.4}, "sites": [["Sr", "2e", 0.1719, 0.25, 0.2458], ["H", "2e", 0.3705, 0.25, 0.868], ["Cl", "2e", 0.7322, 0.25, 0.4406], ["F", "2e", 0.1161, 0.25, 0.8879], ["F", "2e", 0.568, 0.25, 0.8716]], "relaxed_in": "r²SCAN", "starting_structure": "a calculated one from the Alexandria database"}, "values": {"mean_charges_e": {"Sr": 1.7, "H": 0.75, "Cl": -0.8, "F": -0.82}, "mean_basin_volumes_Å3": {"Sr": 16.9, "H": 0.9, "Cl": 27.6, "F": 14.7}}, "ground_state": {"method": "r²SCAN", "program": "our DFT code", "energy_above_hull_meV_per_atom": 0, "magnetic_order": "none"}, "run_times": {"this_property": ["Our DFT code, r²SCAN single point with Bader charges (10 atoms, 252 k-points): 28 s on 4 vCPUs (Intel Xeon)."]}}